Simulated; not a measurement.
{"material": "VSi₂ on 4H-SiC(0001)", "family": "contacts to silicon carbide", "design": {"semiconductor": "4H-SiC", "face": "(0001)", "contact": "VSi2"}, "name": "VSi₂ on 4H-SiC(0001)", "semiconductor": "4H-SiC", "semiconductor_face": "(0001)", "contact": "VSi2", "contact_structure": "CrSi₂ type", "contact_space_group": "P6_222", "spin": "none, so any magnetic order is left out", "terminating_element": null, "segregated_element": null, "method": "Periodic cells of alternating semiconductor and contact, each with two interfaces and its own orientation of the contact, which takes the strain. The learned potential PET-MAD chose each cell's endings and arrangement. Our DFT code then relaxed all but the semiconductor's middle in r²SCAN (PAW, 480 eV). A barrier joins r²SCAN's Fermi level to the bulk's HSE06 band edges through the electrostatic potential in that middle, with spin–orbit coupling in the valence edge. It is the named face's, and the interface energy is the mean of that face's and the opposite one's. The interface energy is against the bulk semiconductor and the strained contact, whose strain energy is the learned potential's, at the chemical potentials given, which are in the middle of any range that is left free, and against the pure element for any added atoms. That with no reservoir has each cell at the potentials that favour it least, of those that the two crystals allow. A relaxation has settled once its forces are under 0.12 eV/Å and the next step promises under 0.03 eV, or once they are under 0.35 eV/Å and two steps have gained under 0.03 eV.", "check_against_measurements": {"summary": "This method failed its comparison with measurements on such contacts. Against 8 published barriers of cleanly laid or reacted contacts on bare 6H-SiC, it was 0.39 eV off (root mean square), and 0.18 eV too high on average. Seven more, on oxygen-covered 3C-SiC, were 0.71 eV too low. Over all 15, the difference between two contacts was 0.51 eV off, which is worse than the 0.41 eV of predicting none, and had the right sign in only 12 of 23 pairs that differ by 0.2 eV or more. Most compounds, and interface energies, are unchecked. The calculated gaps are 0.11 to 0.14 eV under the measured ones in Hara's thesis (Kyoto University). So these values are this method's, and aren't known to be a real contact's.", "properties": {}}, "notes": ["on this polar face the barrier is rough, as the potential's slope in the semiconductor's middle is followed in a straight line to the face", "every interface is clean and at 0 K; the search lets the outer 3 to 4 Å of each crystal mix, which for a reactive metal can take up most or all of the contact, as that may be only 11 Å thick", "the search is short and can miss the lowest arrangement, and the barriers have no image lowering or band bending", "the k-mesh is shifted to leave out the zone's centre, so states at a band's very edge aren't sampled; a negative barrier means that the Fermi level lies in the band, and its size is rough", "VASP supplied the band edges' small steps from the k-mesh to the true extrema, and the spin–orbit shift", "the search could add or remove outer atoms, so the element that meets the contact needn't be the one that usually ends this face"], "electron_barrier_eV": 1.4, "hole_barrier_eV": 1.73, "hse06_band_gap_eV": 3.14, "interface_energy_J_per_m2": 2.49, "interface_energy_with_no_reservoir_J_per_m2": 2.59, "values_are": "means over the cells", "cells_without_a_result": 0, "barrier_standard_error_eV": 0.16, "barrier_standard_error_is": "from the 0.27 eV by which such a contact's cells usually scatter", "chemical_potentials_against_the_elements_eV": {"Si": -0.35, "C": -0.36, "V": -0.7}, "cells": [{"contact_face": "(0001)", "contact_strains_percent": [1.8, 1.8], "area_angstrom2": 73.7, "formula": "C82Si136V27", "electron_barrier_eV": 1.48, "hole_barrier_eV": 1.66, "interface_energy_J_per_m2": 2.57, "rough_electron_barrier_at_the_opposite_face_eV": 1.52, "k_mesh": [4, 4, 1], "largest_force_eV_per_angstrom": 0.116, "relaxation_settled": true, "thickest_mixed_layer_angstrom": 0.0, "contact_atoms": 82, "contact_atoms_over_3.6_angstrom_from_the_semiconductors": 58, "structure_from_the_learned_potential": {"lattice_angstrom": [[9.227, 0.0, 0.0], [-4.614, 7.991, 0.0], [-1.499, -3.603, 37.642]], "species": ["Si", "Si", "Si", "Si", "V", "Si", "Si", "V", "Si", "Si", "V", "V", "V", "V", "Si", "Si", "Si", "Si", "Si", "Si", "Si", "V", "C", "C", "C", "C", "C", "C", "C", "C", "C", "Si", "Si", "Si", "Si", "Si", "Si", "Si", "Si", "Si", "C", "C", "C", "C", "C", "C", "C", "C", "C", "Si", "Si", "Si", "Si", "Si", "Si", "Si", "Si", "Si", "C", "C", "C", "C", "C", "C", "C", "C", "C", "Si", "Si", "Si", "Si", "Si", "Si", "Si", "Si", "Si", "C", "C", "C", "C", "C", "C", "C", "C", "C", "Si", "Si", "Si", "Si", "Si", "Si", "Si", "Si", "Si", "C", "C", "C", "C", "C", "C", "C", "C", "C", "Si", "Si", "Si", "Si", "Si", "Si", "Si", "Si", "Si", "C", "C", "C", "C", "C", "C", "C", "C", "C", "Si", "Si", "Si", "Si", "Si", "Si", "Si", "Si", "Si", "C", "C", "C", "C", "C", "C", "C", "C", "C", "Si", "Si", "Si", "Si", "Si", "Si", "Si", "Si", "Si", "C", "C", "C", "C", "C", "C", "C", "C", "C", "Si", "Si", "Si", "Si", "Si", "Si", "Si", "Si", "Si", "C", "C", "C", "C", "C", "C", "C", "C", "C", "Si", "Si", "Si", "Si", "Si", "Si", "Si", "Si", "Si", "C", "V", "Si", "Si", "Si", "Si", "Si", "Si", "V", "V", "V", "Si", "Si", "Si", "V", "Si", "Si", "Si", "Si", "V", "Si", "V", "V", "Si", "Si", "Si", "Si", "Si", "Si", "Si", "Si", "Si", "Si", "V", "V", "V", "V", "Si", "Si", "Si", "Si", "V", "V", "V", "V", "Si", "Si", "Si", "Si", "Si", "Si", "Si", "Si", "V", "V", "V", "V", "Si", "Si", "Si", "Si"], "cartesian_positions_angstrom": [[8.057, 1.823, -14.429], [0.952, 3.279, -14.424], [3.348, 1.944, -14.419], [5.668, 3.183, -14.384], [3.369, 4.503, -14.337], [3.294, 7.157, -14.321], [-1.241, 7.164, -14.273], [5.616, 0.577, -14.301], [5.671, 5.964, -14.261], [0.986, 5.954, -14.256], [-1.295, 4.546, -14.287], [1.135, 0.561, -14.275], [7.092, 2.555, -12.428], [1.948, 2.628, -12.428], [3.043, 0.433, -12.314], [6.271, 4.801, -12.284], [4.532, 2.608, -12.239], [-0.183, 0.935, -12.242], [2.455, 5.093, -12.229], [0.122, 4.649, -12.233], [6.722, -0.009, -12.219], [4.388, 6.509, -12.185], [3.111, 0.002, -10.446], [6.101, 5.372, -10.453], [-0.002, 0.026, -10.427], [-0.025, 5.261, -10.411], [3.081, 5.357, -10.387], [1.566, 7.967, -10.379], [7.642, 2.669, -10.366], [1.563, 2.655, -10.344], [4.606, 2.654, -10.321], [0.018, 7.063, -9.852], [-3.061, 7.148, -9.828], [4.594, 4.431, -9.766], [-0.012, 1.826, -9.767], [-1.571, 4.42, -9.773], [6.153, 1.76, -9.744], [3.066, 1.773, -9.734], [1.534, 4.407, -9.739], [3.081, 7.123, -9.726], [0.002, 7.09, -7.925], [-3.073, 7.109, -7.919], [4.612, 4.442, -7.88], [-1.556, 4.445, -7.881], [-0.006, 1.776, -7.867], [1.54, 4.442, -7.86], [6.147, 1.762, -7.854], [3.087, 7.105, -7.855], [3.078, 1.762, -7.852], [-1.537, 6.22, -7.265], [4.625, 6.216, -7.247], [4.614, 0.868, -7.244], [1.532, 0.887, -7.245], [1.536, 6.217, -7.246], [-0.008, 3.555, -7.242], [6.146, 3.544, -7.241], [3.076, 3.546, -7.235], [7.692, 0.891, -7.229], [1.538, 6.218, -5.35], [4.614, 0.879, -5.348], [3.078, 3.551, -5.345], [4.62, 6.215, -5.353], [7.691, 0.888, -5.34], [6.15, 3.55, -5.348], [-1.538, 6.218, -5.362], [1.535, 0.885, -5.35], [-0.003, 3.554, -5.348], [3.078, 7.102, -4.725], [6.15, 1.773, -4.723], [4.615, 4.439, -4.722], [-3.073, 7.103, -4.724], [0.0, 1.776, -4.722], [-1.541, 4.442, -4.727], [-0.001, 7.1, -4.723], [3.076, 1.771, -4.726], [1.537, 4.44, -4.725], [3.076, 7.103, -2.836], [6.152, 1.776, -2.836], [4.614, 4.44, -2.836], [-3.076, 7.103, -2.836], [0.0, 1.776, -2.836], [-1.538, 4.44, -2.836], [0.0, 7.103, -2.836], [3.076, 1.776, -2.836], [1.538, 4.44, -2.836], [0.0, 0.0, -2.205], [7.69, 2.664, -2.205], [6.152, 5.327, -2.205], [-1.538, 7.991, -2.205], [1.538, 2.664, -2.205], [0.0, 5.327, -2.205], [1.538, 7.991, -2.205], [4.614, 2.664, -2.205], [3.076, 5.327, -2.205], [0.0, 0.0, -0.312], [7.69, 2.664, -0.312], [6.152, 5.327, -0.312], [-1.538, 7.991, -0.312], [1.538, 2.664, -0.312], [0.0, 5.327, -0.312], [1.538, 7.991, -0.312], [4.614, 2.664, -0.312], [3.076, 5.327, -0.312], [3.076, 7.103, 0.312], [6.152, 1.776, 0.312], [4.614, 4.44, 0.312], [-3.076, 7.103, 0.312], [0.0, 1.776, 0.312], [-1.538, 4.44, 0.312], [0.0, 7.103, 0.312], [3.076, 1.776, 0.312], [1.538, 4.44, 0.312], [3.076, 7.103, 2.199], [6.152, 1.776, 2.199], [4.614, 4.44, 2.199], [-3.076, 7.103, 2.199], [0.0, 1.776, 2.199], [-1.538, 4.44, 2.199], [0.0, 7.103, 2.199], [3.076, 1.776, 2.199], [1.538, 4.44, 2.199], [1.538, 6.215, 2.83], [4.614, 0.888, 2.83], [3.076, 3.552, 2.83], [4.614, 6.215, 2.83], [7.69, 0.888, 2.83], [6.152, 3.552, 2.83], [-1.538, 6.215, 2.83], [1.538, 0.888, 2.83], [0.0, 3.552, 2.83], [1.535, 6.216, 4.728], [4.616, 0.892, 4.731], [3.076, 3.55, 4.726], [4.616, 6.219, 4.725], [7.691, 0.888, 4.727], [6.155, 3.553, 4.724], [-1.537, 6.215, 4.728], [1.535, 0.893, 4.728], [-0.0, 3.553, 4.724], [3.075, 7.101, 5.349], [6.159, 1.781, 5.349], [4.615, 4.44, 5.338], [-3.071, 7.109, 5.35], [-0.005, 1.782, 5.353], [-1.535, 4.437, 5.352], [-0.004, 7.107, 5.357], [3.074, 1.772, 5.357], [1.537, 4.438, 5.348], [4.618, 4.439, 7.22], [-3.069, 7.116, 7.236], [1.535, 4.434, 7.237], [3.073, 7.096, 7.238], [-0.009, 7.109, 7.248], [3.074, 1.77, 7.25], [6.164, 1.789, 7.244], [-1.532, 4.438, 7.249], [-0.011, 1.787, 7.252], [-3.074, 5.339, 7.846], [3.077, 5.308, 7.853], [4.613, 2.665, 7.854], [1.53, 7.999, 7.856], [-4.611, 7.996, 7.854], [0.007, 5.335, 7.878], [1.537, 2.659, 7.875], [-1.538, 2.676, 7.904], [-1.539, 7.994, 7.926], [-3.072, 5.347, 9.714], [6.151, 0.011, 9.729], [4.597, 7.994, 9.729], [4.613, 2.665, 9.735], [3.083, 5.286, 9.758], [0.013, 5.337, 9.768], [1.532, 2.649, 9.77], [-1.545, 7.995, 9.857], [-1.547, 2.685, 9.91], [3.065, 7.08, 10.284], [4.66, 4.432, 10.354], [6.108, 1.764, 10.395], [1.532, 4.412, 10.411], [0.017, 1.747, 10.416], [-1.545, 4.52, 10.421], [-3.121, 7.091, 10.473], [3.085, 1.81, 10.478], [0.03, 7.105, 10.494], [3.037, 6.959, 12.08], [-1.61, 2.941, 12.711], [5.262, 4.248, 12.707], [5.259, 1.607, 12.741], [-1.56, 5.63, 12.754], [0.754, 4.303, 12.777], [0.701, 1.593, 12.791], [2.968, 0.269, 12.871], [2.995, 2.87, 12.933], [-3.9, 6.93, 12.958], [0.688, 6.98, 12.98], [3.078, 5.4, 13.016], [7.522, 0.501, 13.021], [6.437, 2.331, 14.889], [-2.77, 4.937, 14.887], [-0.428, 3.589, 14.894], [4.191, 3.574, 14.943], [-0.503, 6.271, 14.947], [1.797, 2.29, 14.959], [4.171, 0.952, 14.968], [-2.739, 7.605, 14.973], [-0.438, 0.973, 14.987], [1.815, 4.926, 14.996], [4.154, 6.29, 15.008], [1.85, 7.599, 15.019], [4.13, 7.606, 17.066], [6.435, 3.601, 17.02], [-0.485, 7.585, 17.042], [1.83, 3.581, 17.055], [4.18, 2.297, 17.05], [1.87, 6.277, 17.07], [-0.442, 2.322, 17.042], [-2.739, 6.272, 17.034], [1.851, 0.942, 17.056], [-0.465, 4.942, 17.037], [6.465, 0.965, 17.048], [4.156, 4.936, 17.052], [0.694, 1.648, 19.127], [-1.617, 5.639, 19.126], [5.309, 1.644, 19.138], [3.005, 5.638, 19.14], [3.003, 2.944, 19.143], [0.691, 6.938, 19.137], [-1.617, 2.947, 19.131], [-3.916, 6.94, 19.128], [3.02, 0.255, 19.133], [0.684, 4.243, 19.13], [7.61, 0.254, 19.136], [5.311, 4.237, 19.131], [1.823, 2.285, 21.228], [-0.478, 6.257, 21.212], [6.427, 2.3, 21.226], [4.149, 6.267, 21.218], [-0.472, 0.974, 21.204], [-2.768, 4.93, 21.22], [4.158, 0.967, 21.246], [1.854, 4.916, 21.21], [-2.749, 7.618, 21.188], [-0.439, 3.597, 21.23], [1.858, 7.611, 21.216], [4.185, 3.604, 21.238]]}, "structure_relaxed_in_r2scan": {"lattice_angstrom": [[9.227, 0.0, 0.0], [-4.614, 7.991, 0.0], [-1.544, -3.599, 37.68]], "species": ["Si", "Si", "Si", "Si", "V", "Si", "Si", "V", "Si", "Si", "V", "V", "V", "V", "Si", "Si", "Si", "Si", "Si", "Si", "Si", "V", "C", "C", "C", "C", "C", "C", "C", "C", "C", "Si", "Si", "Si", "Si", "Si", "Si", "Si", "Si", "Si", "C", "C", "C", "C", "C", "C", "C", "C", "C", "Si", "Si", "Si", "Si", "Si", "Si", "Si", "Si", "Si", "C", "C", "C", "C", "C", "C", "C", "C", "C", "Si", "Si", "Si", "Si", "Si", "Si", "Si", "Si", "Si", "C", "C", "C", "C", "C", "C", "C", "C", "C", "Si", "Si", "Si", "Si", "Si", "Si", "Si", "Si", "Si", "C", "C", "C", "C", "C", "C", "C", "C", "C", "Si", "Si", "Si", "Si", "Si", "Si", "Si", "Si", "Si", "C", "C", "C", "C", "C", "C", "C", "C", "C", "Si", "Si", "Si", "Si", "Si", "Si", "Si", "Si", "Si", "C", "C", "C", "C", "C", "C", "C", "C", "C", "Si", "Si", "Si", "Si", "Si", "Si", "Si", "Si", "Si", "C", "C", "C", "C", "C", "C", "C", "C", "C", "Si", "Si", "Si", "Si", "Si", "Si", "Si", "Si", "Si", "C", "C", "C", "C", "C", "C", "C", "C", "C", "Si", "Si", "Si", "Si", "Si", "Si", "Si", "Si", "Si", "C", "V", "Si", "Si", "Si", "Si", "Si", "Si", "V", "V", "V", "Si", "Si", "Si", "V", "Si", "Si", "Si", "Si", "V", "Si", "V", "V", "Si", "Si", "Si", "Si", "Si", "Si", "Si", "Si", "Si", "Si", "V", "V", "V", "V", "Si", "Si", "Si", "Si", "V", "V", "V", "V", "Si", "Si", "Si", "Si", "Si", "Si", "Si", "Si", "V", "V", "V", "V", "Si", "Si", "Si", "Si"], "cartesian_positions_angstrom": [[8.092, 1.824, -14.455], [0.972, 3.278, -14.43], [3.384, 1.931, -14.419], [5.684, 3.157, -14.417], [3.391, 4.468, -14.313], [3.294, 7.14, -14.304], [-1.202, 7.181, -14.258], [5.644, 0.593, -14.323], [5.755, 5.977, -14.253], [1.0, 5.942, -14.229], [-1.304, 4.504, -14.264], [1.158, 0.573, -14.258], [7.162, 2.542, -12.451], [1.963, 2.686, -12.427], [2.996, 0.472, -12.304], [6.234, 4.764, -12.278], [4.554, 2.664, -12.254], [-0.197, 0.908, -12.225], [2.44, 5.191, -12.242], [0.137, 4.636, -12.21], [6.712, 0.011, -12.215], [4.421, 6.522, -12.174], [3.102, 0.01, -10.451], [6.103, 5.367, -10.452], [-0.009, 0.019, -10.423], [-0.03, 5.271, -10.405], [3.071, 5.357, -10.374], [1.557, 7.975, -10.381], [7.64, 2.681, -10.357], [1.551, 2.653, -10.339], [4.594, 2.664, -10.33], [0.008, 7.067, -9.85], [-3.06, 7.144, -9.823], [4.588, 4.436, -9.761], [-0.019, 1.829, -9.764], [-1.573, 4.426, -9.766], [6.15, 1.776, -9.75], [3.054, 1.78, -9.74], [1.527, 4.408, -9.741], [3.066, 7.124, -9.714], [0.0, 7.094, -7.923], [-3.073, 7.112, -7.915], [4.613, 4.444, -7.876], [-1.556, 4.45, -7.875], [-0.007, 1.774, -7.868], [1.538, 4.444, -7.858], [6.145, 1.765, -7.857], [3.084, 7.108, -7.848], [3.081, 1.763, -7.853], [-1.537, 6.224, -7.263], [4.624, 6.219, -7.246], [4.614, 0.871, -7.246], [1.535, 0.889, -7.245], [1.532, 6.218, -7.246], [-0.009, 3.555, -7.246], [6.146, 3.546, -7.241], [3.075, 3.546, -7.238], [7.688, 0.894, -7.228], [1.536, 6.218, -5.351], [4.614, 0.879, -5.348], [3.077, 3.551, -5.345], [4.62, 6.216, -5.351], [7.689, 0.889, -5.34], [6.149, 3.55, -5.347], [-1.538, 6.22, -5.36], [1.535, 0.885, -5.349], [-0.004, 3.553, -5.351], [3.076, 7.103, -4.725], [6.149, 1.773, -4.723], [4.614, 4.44, -4.724], [-3.074, 7.104, -4.724], [-0.001, 1.776, -4.723], [-1.541, 4.442, -4.728], [-0.001, 7.102, -4.723], [3.077, 1.772, -4.726], [1.536, 4.441, -4.727], [3.076, 7.103, -2.836], [6.152, 1.776, -2.836], [4.614, 4.44, -2.836], [-3.076, 7.103, -2.836], [0.0, 1.776, -2.836], [-1.538, 4.44, -2.836], [0.0, 7.103, -2.836], [3.076, 1.776, -2.836], [1.538, 4.44, -2.836], [0.0, 0.0, -2.205], [7.69, 2.664, -2.205], [6.152, 5.327, -2.205], [-1.538, 7.991, -2.205], [1.538, 2.664, -2.205], [0.0, 5.327, -2.205], [1.538, 7.991, -2.205], [4.614, 2.664, -2.205], [3.076, 5.327, -2.205], [0.0, 0.0, -0.312], [7.69, 2.664, -0.312], [6.152, 5.327, -0.312], [-1.538, 7.991, -0.312], [1.538, 2.664, -0.312], [0.0, 5.327, -0.312], [1.538, 7.991, -0.312], [4.614, 2.664, -0.312], [3.076, 5.327, -0.312], [3.076, 7.103, 0.312], [6.152, 1.776, 0.312], [4.614, 4.44, 0.312], [-3.076, 7.103, 0.312], [0.0, 1.776, 0.312], [-1.538, 4.44, 0.312], [0.0, 7.103, 0.312], [3.076, 1.776, 0.312], [1.538, 4.44, 0.312], [3.076, 7.103, 2.199], [6.152, 1.776, 2.199], [4.614, 4.44, 2.199], [-3.076, 7.103, 2.199], [0.0, 1.776, 2.199], [-1.538, 4.44, 2.199], [0.0, 7.103, 2.199], [3.076, 1.776, 2.199], [1.538, 4.44, 2.199], [1.538, 6.215, 2.83], [4.614, 0.888, 2.83], [3.076, 3.552, 2.83], [4.614, 6.215, 2.83], [7.69, 0.888, 2.83], [6.152, 3.552, 2.83], [-1.538, 6.215, 2.83], [1.538, 0.888, 2.83], [0.0, 3.552, 2.83], [1.539, 6.216, 4.726], [4.62, 0.891, 4.731], [3.081, 3.55, 4.725], [4.622, 6.218, 4.722], [7.695, 0.888, 4.725], [6.16, 3.554, 4.72], [-1.533, 6.217, 4.725], [1.542, 0.894, 4.726], [0.006, 3.552, 4.72], [3.08, 7.1, 5.346], [6.162, 1.782, 5.347], [4.62, 4.441, 5.338], [-3.066, 7.112, 5.348], [0.002, 1.782, 5.349], [-1.528, 4.439, 5.344], [0.001, 7.106, 5.357], [3.081, 1.775, 5.359], [1.543, 4.438, 5.348], [4.629, 4.441, 7.218], [-3.06, 7.12, 7.23], [1.546, 4.434, 7.238], [3.082, 7.096, 7.231], [0.002, 7.109, 7.25], [3.086, 1.774, 7.257], [6.171, 1.787, 7.24], [-1.522, 4.441, 7.234], [0.004, 1.786, 7.245], [-3.06, 5.345, 7.834], [3.089, 5.31, 7.854], [4.628, 2.669, 7.858], [1.544, 7.999, 7.857], [-4.605, 7.995, 7.851], [0.014, 5.332, 7.874], [1.548, 2.66, 7.881], [-1.525, 2.679, 7.883], [-1.531, 7.994, 7.928], [-3.048, 5.361, 9.69], [6.172, 0.015, 9.731], [4.604, 7.995, 9.723], [4.643, 2.672, 9.745], [3.103, 5.286, 9.759], [0.025, 5.332, 9.762], [1.549, 2.648, 9.789], [-1.528, 7.991, 9.864], [-1.519, 2.695, 9.873], [3.08, 7.081, 10.292], [4.704, 4.447, 10.345], [6.149, 1.769, 10.386], [1.543, 4.419, 10.405], [0.026, 1.741, 10.415], [-1.54, 4.528, 10.403], [-3.121, 7.094, 10.483], [3.121, 1.802, 10.486], [0.055, 7.103, 10.503], [3.043, 6.947, 12.093], [-1.65, 2.924, 12.681], [5.247, 4.178, 12.673], [5.188, 1.57, 12.715], [-1.574, 5.645, 12.734], [0.74, 4.282, 12.778], [0.687, 1.587, 12.78], [2.909, 0.264, 12.904], [2.956, 2.87, 12.966], [-3.962, 6.938, 12.969], [0.707, 6.957, 12.972], [3.043, 5.371, 13.011], [7.497, 0.492, 13.02], [6.389, 2.315, 14.878], [-2.81, 4.944, 14.851], [-0.466, 3.576, 14.895], [4.167, 3.568, 14.948], [-0.537, 6.27, 14.947], [1.76, 2.292, 14.974], [4.121, 0.95, 14.978], [-2.762, 7.59, 14.99], [-0.446, 0.944, 14.989], [1.77, 4.942, 15.007], [4.111, 6.27, 15.017], [1.821, 7.592, 15.03], [4.1, 7.594, 17.069], [6.413, 3.599, 17.017], [-0.515, 7.57, 17.051], [1.809, 3.579, 17.068], [4.162, 2.292, 17.061], [1.852, 6.282, 17.082], [-0.458, 2.315, 17.039], [-2.765, 6.262, 17.036], [1.827, 0.936, 17.061], [-0.484, 4.929, 17.04], [6.45, 0.972, 17.057], [4.124, 4.925, 17.061], [0.671, 1.654, 19.145], [-1.643, 5.638, 19.144], [5.288, 1.649, 19.159], [2.984, 5.644, 19.162], [2.981, 2.944, 19.167], [0.672, 6.934, 19.149], [-1.64, 2.937, 19.133], [-3.939, 6.938, 19.142], [3.0, 0.244, 19.154], [0.664, 4.23, 19.148], [7.596, 0.241, 19.152], [5.297, 4.223, 19.149], [1.806, 2.278, 21.271], [-0.49, 6.248, 21.226], [6.414, 2.294, 21.26], [4.13, 6.266, 21.247], [-0.482, 0.965, 21.221], [-2.788, 4.914, 21.253], [4.14, 0.974, 21.274], [1.837, 4.907, 21.226], [-2.777, 7.606, 21.217], [-0.459, 3.575, 21.254], [1.837, 7.62, 21.234], [4.171, 3.601, 21.266]]}}, {"contact_face": "(0001)", "contact_strains_percent": [3.7, 3.7], "area_angstrom2": 57.4, "formula": "C63Si111V22", "electron_barrier_eV": 1.39, "hole_barrier_eV": 1.75, "interface_energy_J_per_m2": 2.42, "rough_electron_barrier_at_the_opposite_face_eV": 1.69, "k_mesh": [4, 4, 1], "largest_force_eV_per_angstrom": 0.109, "relaxation_settled": true, "thickest_mixed_layer_angstrom": 0.0, "contact_atoms": 70, "contact_atoms_over_3.6_angstrom_from_the_semiconductors": 54, "structure_from_the_learned_potential": {"lattice_angstrom": [[-1.538, -7.991, 0.0], [6.152, -5.327, 0.0], [1.536, -5.323, 39.477]], "species": ["Si", "Si", "V", "V", "Si", "Si", "Si", "Si", "V", "V", "Si", "Si", "Si", "Si", "Si", "Si", "C", "C", "C", "C", "C", "C", "C", "Si", "Si", "Si", "Si", "Si", "Si", "Si", "C", "C", "C", "C", "C", "C", "C", "Si", "Si", "Si", "Si", "Si", "Si", "Si", "C", "C", "C", "C", "C", "C", "C", "Si", "Si", "Si", "Si", "Si", "Si", "Si", "C", "C", "C", "C", "C", "C", "C", "Si", "Si", "Si", "Si", "Si", "Si", "Si", "C", "C", "C", "C", "C", "C", "C", "Si", "Si", "Si", "Si", "Si", "Si", "Si", "C", "C", "C", "C", "C", "C", "C", "Si", "Si", "Si", "Si", "Si", "Si", "Si", "C", "C", "C", "C", "C", "C", "C", "Si", "Si", "Si", "Si", "Si", "Si", "Si", "C", "C", "C", "C", "C", "C", "C", "Si", "Si", "Si", "Si", "Si", "Si", "Si", "C", "C", "C", "C", "C", "C", "C", "Si", "Si", "Si", "Si", "Si", "Si", "Si", "V", "Si", "Si", "Si", "Si", "Si", "Si", "V", "V", "V", "Si", "Si", "V", "Si", "V", "Si", "Si", "Si", "Si", "Si", "Si", "V", "V", "V", "Si", "Si", "Si", "Si", "Si", "Si", "Si", "Si", "Si", "V", "V", "V", "V", "V", "V", "Si", "Si", "Si", "Si", "Si", "Si", "Si", "Si", "Si", "V", "V", "V", "Si", "Si", "Si"], "cartesian_positions_angstrom": [[2.05, -9.73, -14.428], [4.095, -11.53, -14.429], [3.026, -4.387, -14.374], [4.676, -8.884, -14.373], [0.663, -5.312, -14.251], [0.891, -2.626, -14.239], [5.13, -6.257, -14.212], [2.584, -7.015, -14.195], [0.011, -7.962, -14.198], [3.075, -10.64, -12.45], [-0.624, -5.347, -12.291], [2.159, -2.634, -12.265], [1.672, -8.395, -12.215], [4.478, -12.923, -12.205], [3.609, -4.94, -12.182], [4.088, -8.341, -12.18], [-0.019, -5.323, -10.461], [1.55, -2.684, -10.438], [3.109, -5.324, -10.403], [4.57, -7.99, -10.387], [1.522, -8.006, -10.366], [-1.521, -7.99, -10.353], [3.078, -10.65, -10.309], [1.535, -6.21, -9.857], [-0.005, -3.551, -9.841], [-0.004, -8.892, -9.77], [4.623, -6.222, -9.762], [3.101, -3.544, -9.736], [4.596, -11.528, -9.724], [3.054, -8.907, -9.701], [1.535, -6.211, -7.932], [-0.003, -3.552, -7.924], [0.001, -8.893, -7.88], [4.614, -6.219, -7.878], [3.069, -3.559, -7.854], [4.624, -11.543, -7.849], [3.071, -8.873, -7.834], [1.528, -4.446, -7.261], [0.01, -7.109, -7.253], [0.0, -1.784, -7.251], [3.068, -7.094, -7.246], [4.619, -9.762, -7.238], [4.616, -4.443, -7.234], [1.534, -9.773, -7.225], [1.532, -4.443, -5.36], [-0.0, -1.78, -5.356], [4.615, -4.442, -5.345], [1.536, -9.77, -5.338], [0.006, -7.106, -5.355], [4.619, -9.764, -5.345], [3.072, -7.096, -5.351], [3.073, -3.556, -4.725], [-0.002, -8.88, -4.724], [4.617, -11.543, -4.726], [3.076, -8.877, -4.725], [1.536, -6.214, -4.724], [0.002, -3.552, -4.723], [4.614, -6.218, -4.724], [3.076, -3.552, -2.836], [0.0, -8.879, -2.836], [4.614, -11.543, -2.836], [3.076, -8.879, -2.836], [1.538, -6.215, -2.836], [0.0, -3.552, -2.836], [4.614, -6.215, -2.836], [3.076, -10.655, -2.205], [1.538, -7.991, -2.205], [0.0, -5.327, -2.205], [4.614, -7.991, -2.205], [3.076, -5.327, -2.205], [1.538, -2.664, -2.205], [0.0, 0.0, -2.205], [3.076, -10.655, -0.312], [1.538, -7.991, -0.312], [0.0, -5.327, -0.312], [4.614, -7.991, -0.312], [3.076, -5.327, -0.312], [1.538, -2.664, -0.312], [0.0, 0.0, -0.312], [3.076, -3.552, 0.312], [0.0, -8.879, 0.312], [4.614, -11.543, 0.312], [3.076, -8.879, 0.312], [1.538, -6.215, 0.312], [0.0, -3.552, 0.312], [4.614, -6.215, 0.312], [3.076, -3.552, 2.199], [0.0, -8.879, 2.199], [4.614, -11.543, 2.199], [3.076, -8.879, 2.199], [1.538, -6.215, 2.199], [0.0, -3.552, 2.199], [4.614, -6.215, 2.199], [1.538, -4.44, 2.83], [0.0, -1.776, 2.83], [4.614, -4.44, 2.83], [1.538, -9.767, 2.83], [0.0, -7.103, 2.83], [4.614, -9.767, 2.83], [3.076, -7.103, 2.83], [1.539, -4.44, 4.727], [-0.002, -1.772, 4.73], [4.614, -4.438, 4.727], [1.537, -9.77, 4.729], [0.005, -7.102, 4.73], [4.615, -9.766, 4.722], [3.077, -7.1, 4.726], [3.074, -3.557, 5.353], [0.0, -8.879, 5.352], [4.616, -11.542, 5.344], [3.076, -8.878, 5.34], [1.544, -6.212, 5.356], [0.001, -3.55, 5.345], [4.61, -6.209, 5.354], [3.076, -8.875, 7.223], [4.616, -11.54, 7.23], [0.001, -3.551, 7.232], [0.0, -8.878, 7.241], [3.071, -3.56, 7.255], [4.608, -6.203, 7.256], [1.549, -6.212, 7.26], [3.075, -10.649, 7.842], [4.616, -7.989, 7.848], [-0.002, -5.327, 7.861], [1.541, -7.997, 7.872], [-1.532, -7.984, 7.875], [1.532, -2.661, 7.876], [3.076, -5.326, 7.91], [3.068, -10.635, 9.724], [4.624, -7.992, 9.733], [-0.016, -5.333, 9.755], [1.546, -8.002, 9.761], [-1.534, -7.978, 9.767], [1.53, -2.666, 9.768], [3.075, -5.329, 9.918], [3.111, -8.872, 10.387], [4.577, -11.512, 10.387], [-0.015, -3.571, 10.402], [3.084, -3.502, 10.407], [4.658, -6.241, 10.41], [1.491, -6.247, 10.417], [0.001, -8.878, 10.477], [3.077, -5.312, 12.593], [4.204, -12.334, 12.707], [2.559, -8.078, 12.712], [5.204, -6.946, 12.705], [0.943, -3.477, 12.715], [0.585, -6.274, 12.718], [1.9, -10.66, 12.724], [4.643, -9.719, 12.782], [0.004, -8.858, 12.952], [3.076, -11.509, 14.773], [2.074, -4.403, 14.75], [4.072, -6.203, 14.752], [1.561, -7.085, 14.818], [3.612, -8.809, 14.79], [-0.007, -2.618, 14.817], [-0.496, -5.316, 14.787], [-1.049, -7.908, 14.862], [1.052, -9.782, 14.869], [0.255, -7.503, 16.893], [3.311, -3.953, 16.856], [4.852, -8.388, 16.883], [2.325, -9.291, 16.881], [5.373, -5.74, 16.876], [0.777, -4.852, 16.865], [1.288, -2.204, 16.898], [2.86, -6.641, 16.877], [4.382, -11.077, 16.865], [5.102, -7.073, 18.952], [0.494, -6.189, 18.952], [2.034, -10.641, 18.943], [2.589, -7.946, 18.951], [4.131, -12.385, 18.948], [1.062, -3.524, 18.951], [0.008, -8.848, 18.96], [3.081, -5.295, 18.951], [4.621, -9.737, 18.953], [0.006, -2.634, 21.006], [1.55, -7.073, 21.032], [3.073, -11.514, 21.031], [-1.013, -7.938, 21.018], [2.069, -4.386, 21.037], [3.585, -8.822, 21.014], [1.041, -9.766, 21.016], [4.093, -6.208, 21.037], [-0.52, -5.321, 21.021], [0.238, -7.482, 23.086], [3.311, -3.966, 23.15], [4.861, -8.406, 23.046], [2.312, -9.292, 23.106], [5.397, -5.716, 23.094], [0.765, -4.88, 23.092], [1.304, -2.193, 23.05], [2.849, -6.632, 23.153], [4.38, -11.11, 23.092]]}, "structure_relaxed_in_r2scan": {"lattice_angstrom": [[-1.538, -7.991, 0.0], [6.152, -5.327, 0.0], [1.539, -5.31, 39.521]], "species": ["Si", "Si", "V", "V", "Si", "Si", "Si", "Si", "V", "V", "Si", "Si", "Si", "Si", "Si", "Si", "C", "C", "C", "C", "C", "C", "C", "Si", "Si", "Si", "Si", "Si", "Si", "Si", "C", "C", "C", "C", "C", "C", "C", "Si", "Si", "Si", "Si", "Si", "Si", "Si", "C", "C", "C", "C", "C", "C", "C", "Si", "Si", "Si", "Si", "Si", "Si", "Si", "C", "C", "C", "C", "C", "C", "C", "Si", "Si", "Si", "Si", "Si", "Si", "Si", "C", "C", "C", "C", "C", "C", "C", "Si", "Si", "Si", "Si", "Si", "Si", "Si", "C", "C", "C", "C", "C", "C", "C", "Si", "Si", "Si", "Si", "Si", "Si", "Si", "C", "C", "C", "C", "C", "C", "C", "Si", "Si", "Si", "Si", "Si", "Si", "Si", "C", "C", "C", "C", "C", "C", "C", "Si", "Si", "Si", "Si", "Si", "Si", "Si", "C", "C", "C", "C", "C", "C", "C", "Si", "Si", "Si", "Si", "Si", "Si", "Si", "V", "Si", "Si", "Si", "Si", "Si", "Si", "V", "V", "V", "Si", "Si", "V", "Si", "V", "Si", "Si", "Si", "Si", "Si", "Si", "V", "V", "V", "Si", "Si", "Si", "Si", "Si", "Si", "Si", "Si", "Si", "V", "V", "V", "V", "V", "V", "Si", "Si", "Si", "Si", "Si", "Si", "Si", "Si", "Si", "V", "V", "V", "Si", "Si", "Si"], "cartesian_positions_angstrom": [[2.054, -9.758, -14.446], [4.107, -11.533, -14.446], [3.032, -4.382, -14.382], [4.673, -8.917, -14.375], [0.664, -5.354, -14.244], [0.894, -2.616, -14.241], [5.12, -6.251, -14.172], [2.59, -7.045, -14.152], [0.003, -7.979, -14.179], [3.078, -10.645, -12.46], [-0.606, -5.321, -12.261], [2.141, -2.66, -12.243], [1.663, -8.427, -12.209], [4.501, -12.897, -12.202], [3.634, -4.94, -12.184], [4.073, -8.338, -12.185], [-0.01, -5.312, -10.444], [1.549, -2.684, -10.423], [3.112, -5.319, -10.409], [4.572, -7.983, -10.396], [1.527, -8.003, -10.369], [-1.518, -7.98, -10.356], [3.081, -10.648, -10.284], [1.541, -6.207, -9.858], [-0.007, -3.544, -9.829], [-0.002, -8.885, -9.77], [4.626, -6.216, -9.768], [3.108, -3.542, -9.732], [4.596, -11.519, -9.722], [3.06, -8.906, -9.707], [1.537, -6.208, -7.927], [-0.007, -3.548, -7.912], [0.0, -8.891, -7.878], [4.616, -6.215, -7.878], [3.066, -3.556, -7.848], [4.626, -11.541, -7.844], [3.069, -8.869, -7.833], [1.526, -4.443, -7.26], [0.012, -7.105, -7.256], [-0.001, -1.78, -7.252], [3.068, -7.09, -7.251], [4.615, -9.76, -7.24], [4.616, -4.439, -7.239], [1.534, -9.77, -7.229], [1.53, -4.442, -5.356], [-0.001, -1.778, -5.353], [4.616, -4.44, -5.345], [1.536, -9.769, -5.339], [0.007, -7.107, -5.354], [4.616, -9.763, -5.345], [3.073, -7.094, -5.351], [3.073, -3.555, -4.728], [-0.0, -8.88, -4.726], [4.618, -11.542, -4.729], [3.075, -8.875, -4.728], [1.536, -6.214, -4.726], [-0.0, -3.552, -4.725], [4.613, -6.215, -4.727], [3.076, -3.552, -2.836], [0.0, -8.879, -2.836], [4.614, -11.543, -2.836], [3.076, -8.879, -2.836], [1.538, -6.215, -2.836], [0.0, -3.552, -2.836], [4.614, -6.215, -2.836], [3.076, -10.655, -2.205], [1.538, -7.991, -2.205], [0.0, -5.327, -2.205], [4.614, -7.991, -2.205], [3.076, -5.327, -2.205], [1.538, -2.664, -2.205], [0.0, 0.0, -2.205], [3.076, -10.655, -0.312], [1.538, -7.991, -0.312], [0.0, -5.327, -0.312], [4.614, -7.991, -0.312], [3.076, -5.327, -0.312], [1.538, -2.664, -0.312], [0.0, 0.0, -0.312], [3.076, -3.552, 0.312], [0.0, -8.879, 0.312], [4.614, -11.543, 0.312], [3.076, -8.879, 0.312], [1.538, -6.215, 0.312], [0.0, -3.552, 0.312], [4.614, -6.215, 0.312], [3.076, -3.552, 2.199], [0.0, -8.879, 2.199], [4.614, -11.543, 2.199], [3.076, -8.879, 2.199], [1.538, -6.215, 2.199], [0.0, -3.552, 2.199], [4.614, -6.215, 2.199], [1.538, -4.44, 2.83], [0.0, -1.776, 2.83], [4.614, -4.44, 2.83], [1.538, -9.767, 2.83], [0.0, -7.103, 2.83], [4.614, -9.767, 2.83], [3.076, -7.103, 2.83], [1.535, -4.439, 4.724], [-0.005, -1.773, 4.728], [4.612, -4.436, 4.723], [1.534, -9.77, 4.725], [0.003, -7.102, 4.728], [4.613, -9.765, 4.72], [3.073, -7.099, 4.722], [3.071, -3.556, 5.35], [-0.003, -8.879, 5.352], [4.615, -11.54, 5.344], [3.072, -8.877, 5.337], [1.539, -6.211, 5.354], [-0.003, -3.55, 5.347], [4.606, -6.208, 5.349], [3.07, -8.872, 7.214], [4.612, -11.54, 7.228], [-0.005, -3.55, 7.236], [-0.005, -8.88, 7.239], [3.068, -3.556, 7.246], [4.602, -6.204, 7.242], [1.538, -6.209, 7.254], [3.071, -10.643, 7.836], [4.607, -7.985, 7.844], [-0.01, -5.326, 7.871], [1.536, -7.993, 7.869], [-1.542, -7.987, 7.87], [1.53, -2.664, 7.882], [3.07, -5.324, 7.9], [3.066, -10.628, 9.715], [4.614, -7.98, 9.726], [-0.023, -5.334, 9.775], [1.54, -7.996, 9.75], [-1.544, -7.983, 9.751], [1.528, -2.67, 9.774], [3.07, -5.322, 9.881], [3.098, -8.858, 10.371], [4.558, -11.533, 10.381], [-0.02, -3.556, 10.408], [3.091, -3.499, 10.398], [4.65, -6.23, 10.405], [1.496, -6.246, 10.428], [-0.007, -8.873, 10.506], [3.066, -5.336, 12.539], [4.224, -12.336, 12.681], [2.586, -8.07, 12.687], [5.253, -6.99, 12.664], [0.944, -3.46, 12.734], [0.589, -6.317, 12.725], [1.849, -10.669, 12.697], [4.702, -9.696, 12.749], [-0.003, -8.866, 12.942], [3.085, -11.5, 14.756], [2.085, -4.404, 14.752], [4.088, -6.215, 14.717], [1.573, -7.11, 14.827], [3.62, -8.822, 14.764], [0.003, -2.611, 14.836], [-0.486, -5.338, 14.779], [-1.035, -7.894, 14.86], [1.045, -9.784, 14.87], [0.256, -7.491, 16.897], [3.312, -3.954, 16.858], [4.844, -8.378, 16.888], [2.339, -9.3, 16.887], [5.374, -5.745, 16.89], [0.787, -4.855, 16.882], [1.304, -2.221, 16.906], [2.886, -6.647, 16.871], [4.394, -11.09, 16.862], [5.095, -7.085, 18.97], [0.484, -6.195, 18.968], [2.024, -10.651, 18.952], [2.608, -7.939, 18.958], [4.148, -12.384, 18.96], [1.081, -3.52, 18.969], [0.014, -8.849, 18.97], [3.089, -5.297, 18.971], [4.617, -9.741, 18.963], [0.01, -2.636, 21.034], [1.56, -7.068, 21.049], [3.071, -11.52, 21.047], [-1.003, -7.93, 21.043], [2.075, -4.369, 21.067], [3.583, -8.808, 21.04], [1.051, -9.781, 21.04], [4.097, -6.23, 21.066], [-0.522, -5.329, 21.044], [0.236, -7.462, 23.127], [3.315, -3.959, 23.188], [4.848, -8.4, 23.078], [2.318, -9.295, 23.171], [5.424, -5.704, 23.128], [0.747, -4.895, 23.124], [1.322, -2.196, 23.08], [2.853, -6.639, 23.187], [4.393, -11.13, 23.129]]}}, {"contact_face": "(0001)", "contact_strains_percent": [3.7, 3.7], "area_angstrom2": 57.4, "formula": "C63Si111V23", "electron_barrier_eV": 1.34, "hole_barrier_eV": 1.8, "interface_energy_J_per_m2": 2.48, "rough_electron_barrier_at_the_opposite_face_eV": 1.3, "k_mesh": [4, 4, 1], "largest_force_eV_per_angstrom": 0.061, "relaxation_settled": true, "thickest_mixed_layer_angstrom": 0.0, "contact_atoms": 71, "contact_atoms_over_3.6_angstrom_from_the_semiconductors": 54, "structure_from_the_learned_potential": {"lattice_angstrom": [[-1.538, 7.991, 0.0], [-6.152, -5.327, 0.0], [0.804, 4.023, 39.502]], "species": ["Si", "Si", "V", "Si", "V", "Si", "Si", "Si", "V", "V", "Si", "Si", "Si", "Si", "Si", "Si", "V", "C", "C", "C", "C", "C", "C", "C", "Si", "Si", "Si", "Si", "Si", "Si", "Si", "C", "C", "C", "C", "C", "C", "C", "Si", "Si", "Si", "Si", "Si", "Si", "Si", "C", "C", "C", "C", "C", "C", "C", "Si", "Si", "Si", "Si", "Si", "Si", "Si", "C", "C", "C", "C", "C", "C", "C", "Si", "Si", "Si", "Si", "Si", "Si", "Si", "C", "C", "C", "C", "C", "C", "C", "Si", "Si", "Si", "Si", "Si", "Si", "Si", "C", "C", "C", "C", "C", "C", "C", "Si", "Si", "Si", "Si", "Si", "Si", "Si", "C", "C", "C", "C", "C", "C", "C", "Si", "Si", "Si", "Si", "Si", "Si", "Si", "C", "C", "C", "C", "C", "C", "C", "Si", "Si", "Si", "Si", "Si", "Si", "Si", "C", "C", "C", "C", "C", "C", "C", "Si", "Si", "Si", "Si", "Si", "Si", "Si", "V", "Si", "Si", "Si", "Si", "Si", "Si", "V", "V", "V", "Si", "Si", "V", "Si", "Si", "V", "Si", "Si", "Si", "Si", "Si", "Si", "Si", "Si", "V", "V", "V", "Si", "Si", "Si", "V", "V", "V", "Si", "Si", "Si", "Si", "Si", "Si", "V", "V", "V", "Si", "Si", "Si", "Si", "Si", "Si", "Si", "Si", "Si", "V", "V", "V"], "cartesian_positions_angstrom": [[-1.823, -0.464, -14.453], [-4.457, 0.372, -14.432], [-2.425, 2.169, -14.373], [-5.966, -4.049, -14.32], [-3.8, -2.29, -14.357], [-2.844, 4.73, -14.306], [-4.919, 3.156, -14.287], [-6.564, -1.407, -14.24], [-7.032, 1.203, -14.224], [-3.119, -0.03, -12.465], [-3.446, 5.771, -12.278], [-4.234, 2.102, -12.269], [-1.331, 2.091, -12.253], [-0.601, -0.223, -12.229], [-5.811, 0.166, -12.225], [-4.759, -1.969, -12.222], [-6.264, 3.594, -12.198], [-4.625, 2.69, -10.442], [-3.1, 5.332, -10.436], [-1.521, 2.628, -10.423], [-4.638, -2.678, -10.402], [-7.656, 2.647, -10.369], [-6.153, 0.025, -10.356], [-3.082, -0.008, -10.324], [-1.545, 4.431, -9.851], [-4.611, 4.453, -9.793], [-3.069, 1.753, -9.77], [-6.144, 1.768, -9.738], [-1.56, -0.884, -9.736], [-4.602, -0.872, -9.734], [-6.16, -3.562, -9.737], [-1.546, 4.434, -7.927], [-4.619, 4.438, -7.898], [-3.079, 1.785, -7.878], [-6.142, 1.779, -7.863], [-1.53, -0.896, -7.86], [-6.153, -3.556, -7.865], [-4.622, -0.897, -7.856], [-3.075, 3.556, -7.256], [-1.533, 6.204, -7.248], [-6.164, -1.775, -7.245], [-3.078, -1.781, -7.238], [-1.541, 0.884, -7.237], [-4.607, 0.886, -7.234], [-6.149, 3.552, -7.235], [-1.539, 0.887, -5.348], [-3.075, 3.554, -5.358], [-6.158, -1.776, -5.352], [-1.534, 6.21, -5.354], [-3.075, -1.78, -5.348], [-4.611, 0.887, -5.345], [-6.149, 3.553, -5.348], [-6.152, -3.551, -4.722], [-1.54, 4.438, -4.722], [-4.615, -0.89, -4.724], [-6.151, 1.774, -4.723], [-1.536, -0.891, -4.724], [-3.075, 1.778, -4.723], [-4.612, 4.438, -4.721], [-6.152, -3.552, -2.836], [-1.538, 4.44, -2.836], [-4.614, -0.888, -2.836], [-6.152, 1.776, -2.836], [-1.538, -0.888, -2.836], [-3.076, 1.776, -2.836], [-4.614, 4.44, -2.836], [-4.614, -2.664, -2.205], [-6.152, 0.0, -2.205], [-3.076, 0.0, -2.205], [-4.614, 2.664, -2.205], [0.0, 0.0, -2.205], [-1.538, 2.664, -2.205], [-3.076, 5.327, -2.205], [-4.614, -2.664, -0.312], [-6.152, 0.0, -0.312], [-3.076, 0.0, -0.312], [-4.614, 2.664, -0.312], [0.0, 0.0, -0.312], [-1.538, 2.664, -0.312], [-3.076, 5.327, -0.312], [-6.152, -3.552, 0.312], [-1.538, 4.44, 0.312], [-4.614, -0.888, 0.312], [-6.152, 1.776, 0.312], [-1.538, -0.888, 0.312], [-3.076, 1.776, 0.312], [-4.614, 4.44, 0.312], [-6.152, -3.552, 2.199], [-1.538, 4.44, 2.199], [-4.614, -0.888, 2.199], [-6.152, 1.776, 2.199], [-1.538, -0.888, 2.199], [-3.076, 1.776, 2.199], [-4.614, 4.44, 2.199], [-1.538, 0.888, 2.83], [-3.076, 3.552, 2.83], [-6.152, -1.776, 2.83], [-1.538, 6.215, 2.83], [-3.076, -1.776, 2.83], [-4.614, 0.888, 2.83], [-6.152, 3.552, 2.83], [-1.534, 0.894, 4.728], [-3.079, 3.554, 4.73], [-6.149, -1.774, 4.727], [-1.537, 6.216, 4.722], [-3.077, -1.776, 4.726], [-4.611, 0.885, 4.73], [-6.152, 3.553, 4.726], [-6.146, -3.545, 5.354], [-1.537, 4.44, 5.344], [-4.612, -0.892, 5.357], [-6.15, 1.775, 5.344], [-1.538, -0.886, 5.338], [-3.075, 1.777, 5.352], [-4.62, 4.441, 5.354], [-1.538, -0.887, 7.222], [-6.151, 1.776, 7.231], [-1.534, 4.442, 7.232], [-3.074, 1.779, 7.241], [-4.625, 4.442, 7.254], [-6.145, -3.54, 7.255], [-4.609, -0.896, 7.261], [-7.693, 2.665, 7.844], [-3.074, 5.328, 7.846], [-6.15, 0.005, 7.863], [-3.066, 0.005, 7.872], [-4.615, 2.658, 7.875], [-1.542, 2.671, 7.877], [-4.613, -2.662, 7.909], [-0.018, -0.002, 9.726], [-3.071, 5.322, 9.728], [-3.059, 0.001, 9.761], [-6.153, 0.02, 9.759], [-1.541, 2.674, 9.769], [-4.62, 2.657, 9.766], [-4.613, -2.661, 9.916], [-1.523, -0.921, 10.388], [-6.192, 1.796, 10.39], [-1.533, 4.466, 10.398], [-6.191, -3.58, 10.407], [-4.568, 4.417, 10.407], [-4.605, -0.831, 10.415], [-3.076, 1.775, 10.477], [-4.626, -2.666, 12.588], [-5.67, 2.501, 12.711], [-1.131, 3.59, 12.711], [-2.505, -0.873, 12.71], [-3.678, 4.293, 12.702], [-5.044, -0.047, 12.717], [-0.594, 1.039, 12.725], [-1.574, 6.145, 12.779], [-3.099, 1.752, 12.954], [-6.957, 3.08, 14.769], [-4.932, 4.84, 14.743], [-5.91, -2.218, 14.753], [-3.86, -0.485, 14.817], [-2.842, 6.632, 14.783], [-6.416, 0.37, 14.789], [-2.35, 3.962, 14.817], [-4.44, 2.231, 14.865], [-1.785, 1.261, 14.87], [-4.937, -1.366, 16.868], [-1.847, 7.52, 16.863], [-3.379, 3.085, 16.896], [-5.9, 3.957, 16.858], [-1.285, 4.847, 16.876], [-2.839, 0.402, 16.9], [-0.789, 2.192, 16.88], [-3.879, 5.735, 16.854], [-5.425, 1.291, 16.888], [-0.56, 0.833, 18.944], [-3.649, 4.397, 18.948], [-5.171, -0.059, 18.949], [-4.642, -2.699, 18.95], [-1.569, 6.18, 18.951], [-3.107, 1.742, 18.962], [-2.573, -0.91, 18.947], [-5.653, 2.654, 18.943], [-1.032, 3.536, 18.951], [-5.923, -2.221, 21.03], [-2.859, 6.64, 21.014], [-4.404, 2.213, 21.02], [-3.878, -0.48, 21.026], [-6.946, 3.071, 21.022], [-2.339, 3.959, 21.014], [-4.904, 4.813, 21.038], [-6.419, 0.387, 21.017], [-1.813, 1.274, 21.016], [-4.908, -1.386, 23.138], [-1.859, 7.524, 23.064], [-3.37, 3.05, 23.071], [-5.899, 3.94, 23.136], [-1.311, 4.877, 23.056], [-2.822, 0.398, 23.078], [-0.784, 2.165, 23.09], [-3.897, 5.758, 23.104], [-5.41, 1.295, 23.108]]}, "structure_relaxed_in_r2scan": {"lattice_angstrom": [[-1.538, 7.991, 0.0], [-6.152, -5.327, 0.0], [0.779, 4.004, 39.552]], "species": ["Si", "Si", "V", "Si", "V", "Si", "Si", "Si", "V", "V", "Si", "Si", "Si", "Si", "Si", "Si", "V", "C", "C", "C", "C", "C", "C", "C", "Si", "Si", "Si", "Si", "Si", "Si", "Si", "C", "C", "C", "C", "C", "C", "C", "Si", "Si", "Si", "Si", "Si", "Si", "Si", "C", "C", "C", "C", "C", "C", "C", "Si", "Si", "Si", "Si", "Si", "Si", "Si", "C", "C", "C", "C", "C", "C", "C", "Si", "Si", "Si", "Si", "Si", "Si", "Si", "C", "C", "C", "C", "C", "C", "C", "Si", "Si", "Si", "Si", "Si", "Si", "Si", "C", "C", "C", "C", "C", "C", "C", "Si", "Si", "Si", "Si", "Si", "Si", "Si", "C", "C", "C", "C", "C", "C", "C", "Si", "Si", "Si", "Si", "Si", "Si", "Si", "C", "C", "C", "C", "C", "C", "C", "Si", "Si", "Si", "Si", "Si", "Si", "Si", "C", "C", "C", "C", "C", "C", "C", "Si", "Si", "Si", "Si", "Si", "Si", "Si", "V", "Si", "Si", "Si", "Si", "Si", "Si", "V", "V", "V", "Si", "Si", "V", "Si", "Si", "V", "Si", "Si", "Si", "Si", "Si", "Si", "Si", "Si", "V", "V", "V", "Si", "Si", "Si", "V", "V", "V", "Si", "Si", "Si", "Si", "Si", "Si", "V", "V", "V", "Si", "Si", "Si", "Si", "Si", "Si", "Si", "Si", "Si", "V", "V", "V"], "cartesian_positions_angstrom": [[-1.789, -0.45, -14.459], [-4.41, 0.374, -14.442], [-2.43, 2.178, -14.371], [-5.933, -4.058, -14.304], [-3.744, -2.284, -14.372], [-2.796, 4.765, -14.291], [-4.853, 3.19, -14.299], [-6.552, -1.385, -14.185], [-6.988, 1.239, -14.21], [-3.089, -0.006, -12.458], [-3.511, 5.757, -12.264], [-4.228, 2.128, -12.277], [-1.312, 2.032, -12.254], [-0.583, -0.256, -12.235], [-5.776, 0.178, -12.232], [-4.73, -1.972, -12.246], [-6.257, 3.603, -12.146], [-4.627, 2.693, -10.431], [-3.111, 5.322, -10.436], [-1.518, 2.622, -10.434], [-4.643, -2.682, -10.399], [-7.664, 2.638, -10.361], [-6.154, 0.021, -10.372], [-3.085, -0.006, -10.304], [-1.547, 4.427, -9.863], [-4.616, 4.452, -9.78], [-3.07, 1.751, -9.772], [-6.149, 1.76, -9.738], [-1.57, -0.888, -9.742], [-4.606, -0.87, -9.738], [-6.167, -3.563, -9.732], [-1.547, 4.434, -7.929], [-4.621, 4.441, -7.886], [-3.081, 1.79, -7.874], [-6.142, 1.778, -7.86], [-1.532, -0.896, -7.857], [-6.154, -3.558, -7.859], [-4.626, -0.898, -7.854], [-3.076, 3.56, -7.255], [-1.535, 6.203, -7.252], [-6.168, -1.774, -7.248], [-3.08, -1.779, -7.239], [-1.545, 0.885, -7.24], [-4.61, 0.887, -7.237], [-6.15, 3.552, -7.235], [-1.542, 0.887, -5.347], [-3.077, 3.556, -5.355], [-6.161, -1.776, -5.351], [-1.536, 6.21, -5.353], [-3.078, -1.778, -5.346], [-4.612, 0.887, -5.345], [-6.152, 3.552, -5.344], [-6.155, -3.551, -4.725], [-1.541, 4.439, -4.723], [-4.617, -0.889, -4.726], [-6.152, 1.774, -4.725], [-1.538, -0.891, -4.727], [-3.077, 1.779, -4.725], [-4.613, 4.439, -4.723], [-6.152, -3.552, -2.836], [-1.538, 4.44, -2.836], [-4.614, -0.888, -2.836], [-6.152, 1.776, -2.836], [-1.538, -0.888, -2.836], [-3.076, 1.776, -2.836], [-4.614, 4.44, -2.836], [-4.614, -2.664, -2.205], [-6.152, 0.0, -2.205], [-3.076, 0.0, -2.205], [-4.614, 2.664, -2.205], [0.0, 0.0, -2.205], [-1.538, 2.664, -2.205], [-3.076, 5.327, -2.205], [-4.614, -2.664, -0.312], [-6.152, 0.0, -0.312], [-3.076, 0.0, -0.312], [-4.614, 2.664, -0.312], [0.0, 0.0, -0.312], [-1.538, 2.664, -0.312], [-3.076, 5.327, -0.312], [-6.152, -3.552, 0.312], [-1.538, 4.44, 0.312], [-4.614, -0.888, 0.312], [-6.152, 1.776, 0.312], [-1.538, -0.888, 0.312], [-3.076, 1.776, 0.312], [-4.614, 4.44, 0.312], [-6.152, -3.552, 2.199], [-1.538, 4.44, 2.199], [-4.614, -0.888, 2.199], [-6.152, 1.776, 2.199], [-1.538, -0.888, 2.199], [-3.076, 1.776, 2.199], [-4.614, 4.44, 2.199], [-1.538, 0.888, 2.83], [-3.076, 3.552, 2.83], [-6.152, -1.776, 2.83], [-1.538, 6.215, 2.83], [-3.076, -1.776, 2.83], [-4.614, 0.888, 2.83], [-6.152, 3.552, 2.83], [-1.54, 0.894, 4.725], [-3.084, 3.555, 4.727], [-6.155, -1.774, 4.724], [-1.542, 6.216, 4.72], [-3.082, -1.774, 4.723], [-4.617, 0.888, 4.728], [-6.159, 3.553, 4.722], [-6.153, -3.546, 5.352], [-1.542, 4.441, 5.345], [-4.619, -0.889, 5.354], [-6.157, 1.776, 5.345], [-1.543, -0.884, 5.339], [-3.08, 1.779, 5.353], [-4.627, 4.442, 5.348], [-1.548, -0.884, 7.218], [-6.16, 1.779, 7.23], [-1.544, 4.443, 7.23], [-3.082, 1.781, 7.241], [-4.634, 4.443, 7.24], [-6.154, -3.544, 7.249], [-4.621, -0.889, 7.254], [-7.704, 2.663, 7.849], [-3.088, 5.328, 7.838], [-6.163, 0.009, 7.867], [-3.078, 0.005, 7.873], [-4.624, 2.664, 7.874], [-1.545, 2.672, 7.881], [-4.623, -2.659, 7.897], [-0.033, -0.004, 9.738], [-3.096, 5.319, 9.711], [-3.075, 0.004, 9.76], [-6.166, 0.025, 9.766], [-1.543, 2.682, 9.77], [-4.633, 2.663, 9.756], [-4.63, -2.655, 9.874], [-1.556, -0.929, 10.372], [-6.19, 1.81, 10.403], [-1.556, 4.469, 10.406], [-6.196, -3.58, 10.401], [-4.592, 4.419, 10.398], [-4.621, -0.829, 10.422], [-3.084, 1.789, 10.5], [-4.586, -2.704, 12.526], [-5.686, 2.559, 12.697], [-1.123, 3.594, 12.728], [-2.469, -1.119, 12.702], [-3.605, 4.268, 12.651], [-4.97, -0.042, 12.71], [-0.61, 1.136, 12.72], [-1.587, 6.085, 12.758], [-3.064, 1.797, 12.942], [-6.946, 3.064, 14.771], [-4.903, 4.81, 14.734], [-5.882, -2.224, 14.768], [-3.814, -0.48, 14.804], [-2.798, 6.664, 14.797], [-6.389, 0.346, 14.78], [-2.326, 3.955, 14.841], [-4.412, 2.225, 14.861], [-1.787, 1.241, 14.882], [-4.917, -1.373, 16.879], [-1.831, 7.52, 16.885], [-3.381, 3.074, 16.91], [-5.871, 3.957, 16.864], [-1.249, 4.84, 16.888], [-2.8, 0.378, 16.911], [-0.756, 2.19, 16.896], [-3.858, 5.722, 16.869], [-5.406, 1.282, 16.892], [-0.553, 0.82, 18.969], [-3.638, 4.376, 18.977], [-5.16, -0.076, 18.972], [-4.629, -2.709, 18.966], [-1.542, 6.177, 18.966], [-3.094, 1.733, 18.974], [-2.549, -0.912, 18.974], [-5.632, 2.657, 18.961], [-1.012, 3.545, 18.976], [-5.907, -2.211, 21.067], [-2.834, 6.649, 21.048], [-4.394, 2.215, 21.049], [-3.865, -0.492, 21.07], [-6.929, 3.067, 21.051], [-2.322, 3.959, 21.061], [-4.897, 4.788, 21.075], [-6.4, 0.371, 21.056], [-1.802, 1.26, 21.042], [-4.907, -1.388, 23.186], [-1.857, 7.54, 23.113], [-3.372, 3.055, 23.109], [-5.878, 3.923, 23.195], [-1.283, 4.877, 23.111], [-2.792, 0.389, 23.11], [-0.789, 2.158, 23.14], [-3.874, 5.76, 23.137], [-5.382, 1.302, 23.176]]}}], "notes_on_the_results": {"notes": ["the search could add or remove atoms at the chemical potentials given, as if from a reservoir, and the interface energy includes what that gained; had the two crystals been their only source, with pure elements left over, the same cells would give 2.59 J/m², or less if those elements reacted in turn"]}, "run_times": ["structure search with the learned potential PET-MAD, 3 runs (196 to 245 atoms): 768 to 990 s each on 16 vCPUs (AMD EPYC).", "r²SCAN relaxation in our DFT code, 3 runs (196 to 245 atoms): 97 to 236 s each on 16 vCPUs (AMD EPYC).", "r²SCAN single point in our DFT code (245 atoms): 1,093 s on 16 vCPUs (AMD EPYC).", "r²SCAN single point in our DFT code, 2 runs (196 to 197 atoms): 113 to 133 s each on 16 vCPUs (AMD EPYC)."]}